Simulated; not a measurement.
{"formula": "KCa(CO3)F", "space_group": "P-6m2", "property": "Seebeck coefficient against doping and temperature", "of": {"carriers": "holes"}, "method": {"name": "Boltzmann equation at a constant relaxation time, on r²SCAN's bands with spin–orbit coupling", "program": "The DFT code and BoltzTraP2 26.3.1", "known_error": "In our only tests with gaps over 1 eV in r²SCAN, on three oxides and TiCoSb, whose gaps reach 2.2 eV, it fell short of all 14 measured coefficients, typically by a third."}, "notes": ["BoltzTraP2 interpolated the bands from 72 k-points that symmetry leaves distinct, and misses further points near the edges by about 1 meV.", "Each mass is that of one parabolic band with as many holes and the same conductivity or Seebeck coefficient.", "While one sign of carrier conducts, the coefficient depends on how the relaxation time changes with energy, and not on its length. The second set of values has scattering in proportion to the density of states, which in doped crystals missed measurements by more, nearly always falling short, and sometimes had the wrong sign.", "The highest power factor is sought among the dopings of 10¹⁷ to 10²¹ per cm³ that give the coefficient the carriers' own sign, and leave the Fermi level within 0.5 eV of the gap.", "Doping only moves the Fermi level in the static crystal's bands, which is crude at 10²¹ per cm³. Phonon drag and polarons are left out, and whether the crystal can be so doped or so heated isn't calculated.", "The remaining notes are on the crystal's structure and ground state.", "The gap in r²SCAN is typically 20 to 30% too narrow, by our tests."], "caution": "Some of these results are doubtful; see the notes after them.", "values": {"net_doping_per_cm3": [1e+18, 1e+19, 1e+20, 1e+21], "seebeck_coefficient_microvolt_per_K": {"300 K": [646, 447, 249, 67], "600 K": [705, 506, 308, 115], "900 K": [739, 540, 342, 146]}, "seebeck_coefficient_with_scattering_by_density_of_states_microvolt_per_K": {"300 K": [636, 438, 241, 59], "600 K": [694, 495, 297, 101], "900 K": [723, 525, 326, 127]}, "seebeck_coefficient_by_axis_microvolt_per_K": {"a": {"300 K": [646, 447, 249, 67], "600 K": [705, 507, 308, 115], "900 K": [739, 540, 342, 146]}, "c": {"300 K": [541, 342, 141, -83], "600 K": [591, 392, 191, -18], "900 K": [645, 446, 249, 107]}}, "conductivity_over_relaxation_time_1e18_per_ohm_m_s": {"300 K": [0.018, 0.18, 1.8, 16], "600 K": [0.017, 0.17, 1.6, 15], "900 K": [0.015, 0.15, 1.5, 14]}, "conductivity_over_relaxation_time_by_axis_1e18_per_ohm_m_s": {"a": {"300 K": [0.026, 0.26, 2.6, 24], "600 K": [0.025, 0.25, 2.5, 23], "900 K": [0.023, 0.23, 2.3, 21]}, "c": {"300 K": [5e-06, 4.9e-05, 0.00039, 0.00048], "600 K": [1.9e-06, 1.9e-05, 0.00017, 0.00045], "900 K": [1.1e-06, 1.1e-05, 9.8e-05, 0.00045]}}, "fermi_level_below_the_valence_band_top_eV": {"300 K": [-0.14, -0.08, -0.02, 0.1], "600 K": [-0.32, -0.2, -0.08, 0.09], "900 K": [-0.52, -0.34, -0.16, 0.07]}, "conductivity_mass_in_electron_masses": {"300 K": [1.6, 1.6, 1.6, 1.7], "600 K": [1.7, 1.7, 1.7, 1.8], "900 K": [1.8, 1.8, 1.9, 2.0]}, "seebeck_mass_in_electron_masses": {"300 K": [3.2, 3.2, 3.1, 2.3], "600 K": [2.6, 2.6, 2.5, 2.1], "900 K": [2.2, 2.2, 2.2, 2.0]}, "highest_power_factor_over_relaxation_time_1e10_W_per_m_K2_s": {"300 K": 13, "600 K": 23, "900 K": 31}, "doping_at_that_power_factor_per_cm3": {"300 K": 3e+20, "600 K": 5e+20, "900 K": 7e+20}, "seebeck_coefficient_at_that_power_factor_microvolt_per_K": {"300 K": 171, "600 K": 174, "900 K": 178}, "gap_of_these_bands_eV": 4.97}, "structure": {"cell": {"a": 5.079, "c": 4.457}, "sites": [["K", "1a", 0, 0, 0], ["Ca", "1d", "1/3", "2/3", 0.5], ["C", "1f", "2/3", "1/3", 0.5], ["O", "3k", 0.8127, 0.1873, 0.5], ["F", "1c", "1/3", "2/3", 0]], "relaxed_in": "r²SCAN", "starting_structure": "a measured one from the Crystallography Open Database"}, "ground_state": {"method": "r²SCAN", "program": "dft", "energy_above_hull_meV_per_atom": 0, "magnetic_order": "none"}, "notes_on_the_results": {"notes": ["The bands have a gap of 4.97 eV, against a gap of 4.97 eV without spin–orbit coupling.", "Within 0.3 eV of their top, the valence bands have maxima at A (one valley). Valleys with a barrier of under 15 meV between them count as one.", "The values without an axis are for grains of all orientations side by side. It can conduct under 5% as well along c as it does at best, so the coefficient there is of little use."]}, "run_times": {"this_property": ["r²SCAN+SOC single point with band energies, 2 runs (7 atoms, 5×5×5 k-mesh): 8 s (bands at 50 k-points) and 9 s (bands at 54 k-points) on 16 vCPUs (AMD EPYC).", "BoltzTraP2, band interpolation and Boltzmann transport (7 atoms, 2 bands, 72 irreducible k-points): 5 s on 4 vCPUs (AMD EPYC).", "BoltzTraP2, band interpolation and search for valleys (7 atoms, 2 bands, 72 irreducible k-points): 2 s on 4 vCPUs (AMD EPYC).", "Together these used 5.0 vCPU-minutes."]}}